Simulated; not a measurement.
{"reaction": "[Zn(NO₃)₂(H₂O)₄] + NO₃⁻ ⇌ [Zn(NO₃)₃(H₂O)₃]⁻ + H₂O", "what": "Binding of NO₃⁻, to give Zn(II) with 3 × nitrate, at a net charge of −1", "ligand": {"name": "nitrate", "as_a_neutral_molecule": "HNO₃", "SMILES_without_its_movable_protons,_and_with_its_donors_numbered": "[O-:1][N+]([O-:2])=[O:3]"}, "about": "An equilibrium in water at 25 °C and infinite dilution, of the sort that decides what wet etches, cleans and polishes dissolve and keep in solution. A complex here has one central atom, and is given in its lowest form found, with whatever number of bound waters that has. Ions and ligands are crossed to fill series, so many of these species would really precipitate, polymerise or react further, or form too slowly to be seen, and none of that is considered.", "series": ["Binding of NO₃⁻, to give M(II) with 3 × nitrate, at a net charge of −1", "Binding of L, with a charge of −1, to give Zn(II) with 3 × L, at a net charge of −1", "Binding of NO₃⁻, to give Zn(II) with n × nitrate, at a net charge of +2 − n"], "method": {"solvent": "There are two models of the water, both inside a continuum. The fuller one gives each solute 12 explicit outer waters, beyond any that are bound to its centre. The other has no outer waters. The continuum has no hydrogen bonds, and hydrates small or highly charged ions too weakly, so without outer waters a reaction that neutralises charge is often too favourable by many powers of ten.", "structures": "The learned potential OrbMol-v2, with a cheap continuum and corrections from DFT, searched the number of bound waters, the donors, the protons' places, the shape and the conformation. The lowest forms were then relaxed in B3LYP-D4 by PySCF, in C-PCM water with SMD's radii, with def2-SVP on H to F, def2-TZVP on heavier atoms (less the main groups' f functions), and diffuse functions on N, chalcogens and halogens. They were ranked by their free energy in ωB97M-V, the main method, less 8 kJ/mol for each bound water, which is our estimate of its gain from outer waters. The lowest was given outer waters, as were any close second and any likely form with one or two more bound waters, which may last only among outer ones. The lowest of those was then taken, by that method and the potential's vibrations, or by DFT's own where those were in doubt. It's used in every method. The model with no outer waters uses the form from which that cluster was begun, which needn't be its own lowest. Except under its clusters, a species is described below as it is with no outer waters.", "outer_waters": "The learned potential searched about 250 arrangements of the outer waters on that form, and B3LYP-D4 relaxed the whole of the likeliest cluster in which the solute keeps its protons and ligands. Its vibrations are from one-sided differences of DFT's forces, less the potential's estimate of their anharmonic error. A solute X has the chemical potential of X(H₂O)₁₂, less that of (H₂O)₁₂ at a twelfth of the liquid's concentration. One minimum so stands for the liquid's many arrangements. Bound waters may come off as it relaxes, which leaves more than 12 outer ones, and those further ones are subtracted at water's own chemical potential. The solute's conformation isn't searched again among the waters, so it may keep an inner hydrogen bond that they would really open. A free ligand, or an ion with only water's ligands, usually has the mean of two or three independent searches. Any CCSD(T) value with outer waters is ωB97M-V's, plus what CCSD(T) changes in the reaction without them, in which each proton is for this counted as H₃O⁺ less H₂O. There is none if a species has another form among the waters.", "free_energies": "All methods share the terms for nuclear motion: a rigid rotor with B3LYP-D4's unscaled harmonic vibrations, from differences of its forces, with Grimme's free-rotor entropy for modes under about 100 cm⁻¹. Small imaginary wavenumbers, which waters' nearly free turns often give, count as real. The terms include the spin's multiplicity and the symmetry number, which for a complex and its clusters is that of its donors on the nearest ideal polyhedron, halved if it's chiral and its ligand isn't. A linear complex has the whole molecule's, if that is larger. Other forms, conformers and orbital degeneracy aren't counted. Solutes are at 1 mol/L, and water is the pure liquid.", "energies": "Final energies are single points by PySCF, in the def2-TZVPD basis with density fitting, in SMD's continuum of water at 25 °C, with SMD18's radii for Br and I and at least 2 Å for each metal. Elements past Kr have def2's scalar-relativistic core potentials, and there is no other relativity, no spin–orbit coupling and no counterpoise correction. The second continuum is C-PCM, with 1.2 times the van der Waals radii (1.32 Å for H, and at least 2.4 Å for metals) and no surface tensions. The values in a vacuum are on the same structures. There most ions with two or more negative charges don't bind their last electrons, which only the basis holds in.", "water": "With outer waters, a water molecule's chemical potential is the step from (H₂O)₁₂ to (H₂O)₁₃, by the means of about 16 searches of each. Without them, it's that of one molecule in the continuum, at 55.34 mol/L.", "properties": "Charges, spins and Wiberg's bond orders are of ωB97M-V's orbitals in SMD, in intrinsic atomic orbitals that are built on the free atoms' Hartree–Fock orbitals. The frontier levels are that calculation's too, where the lowest empty one is often a diffuse state, and the dipole is about the centre of mass.", "tests": "Of 464 species that were searched again with twice the starts, 13 came out over 14 kJ/mol lower with outer waters, which is 2.5 powers of ten in a constant, and 13 as much higher. The largest fall was 25 kJ/mol. Of 925 searches of outer waters on ions that had several, 1 ended over 25 kJ/mol above their middle one, or the lower of two. Such a stray is left out, but wouldn't be noticed in a complex with a ligand, which nearly always has only one. In 189 reactions with no outer waters, ωB97M-V/def2-QZVPPD was 2.9 kJ/mol from the main method on average (4.2% of their free energies' mean size). In 189 reactions with no outer waters, ωB97M-V by Psi4 was 0.9 kJ/mol from the main method on average (1.3% of their free energies' mean size).", "runs": "The runs below include those on rival forms, whose warnings needn't apply to the forms that are used."}, "results": [{"model": "with 12 outer waters", "equation": "[Zn(NO₃)₂(H₂O)₄] + NO₃⁻ ⇌ [Zn(NO₃)₃(H₂O)₃]⁻ + H₂O", "known_error": "Against 553 binding constants that were measured, or follow from measured constants, ωB97M-V's values with 12 outer waters were 2.5 powers of ten off on average (50% of their mean size), with a mean error of +1.8. The other methods' average misses were: PBE0-D3(BJ) 3.3, r²SCAN-D4 2.9, CCSD(T) 2.5 (on 131). Between like-charged cases that differ only in the ion or the ligand, the 2741 changes were off by 67% of their measured mean size, and 92% of the 1754 of a power of ten or more had the right sign. Within one oxidation state, the 2708 changes were off by 67% of their measured mean size, and 92% of the 1736 of a power of ten or more had the right sign. The check of ωB97M-V, whose marks were 2 powers of ten, 50% and 85%, was missed. For the 270 with a ligand that we class, like this one, as binding by one donor, the mean error was +0.3, with a standard deviation of 1.9. For the 16 with this case's charges, the mean error was −0.1, with a standard deviation of 2.0. For the 45 with this ion, the mean error was +2.7, with a standard deviation of 2.1. For the 27 with this ligand, the mean error was +0.6, with a standard deviation of 1.5.", "scatter": "Independent searches of one solute's outer waters scatter by about 6 kJ/mol, which here is a standard deviation of about 1.5 in the value.", "log₁₀ K of binding": {"ωB97M-V": -1.3, "PBE0-D3(BJ)": -0.6, "r²SCAN-D4": -0.8}, "agreement": "The 3 methods agree in sign, and span 0.7, or 54% of ωB97M-V's value. They share the structures and the model of the water, whose errors aren't in that spread."}, {"model": "with no outer waters", "equation": "[Zn(NO₃)₂(H₂O)₄] + NO₃⁻ ⇌ [Zn(NO₃)₃(H₂O)₃]⁻ + H₂O", "known_error": "Against 553 binding constants that were measured, or follow from measured constants, ωB97M-V's values with no outer waters were 9.3 powers of ten off on average (185% of their mean size), with a mean error of +9.3. The other methods' average misses were: PBE0-D3(BJ) 10.0, r²SCAN-D4 10.1, LC-ωPBE-D3(BJ) 10.4, CCSD(T) 9.1 (on 188). Between like-charged cases that differ only in the ion or the ligand, the 2741 changes were off by 121% of their measured mean size, and 93% of the 1754 of a power of ten or more had the right sign. Within one oxidation state, the 2708 changes were off by 120% of their measured mean size, and 93% of the 1736 of a power of ten or more had the right sign. The check of ωB97M-V, whose marks were 2 powers of ten, 50% and 85%, was missed. For the 270 with a ligand that we class, like this one, as binding by one donor, the mean error was +6.9, with a standard deviation of 5.1. For the 16 with this case's charges, the mean error was +8.7, with a standard deviation of 4.2. For the 45 with this ion, the mean error was +8.0, with a standard deviation of 5.3. For the 27 with this ligand, the mean error was +2.0, with a standard deviation of 1.7.", "log₁₀ K of binding": {"ωB97M-V": -0.3, "PBE0-D3(BJ)": -0.5, "r²SCAN-D4": 0.2, "LC-ωPBE-D3(BJ)": -0.8}, "agreement": "The 4 methods differ in sign, and span 1.0. They share the structures and the model of the water, whose errors aren't in that spread.", "in_another_continuum": {"ωB97M-V in C-PCM": 1.0}}], "free_energy's_parts_kJ_per_mol": {"ωB97M-V energy in a vacuum": -191.9, "ωB97M-V SMD solvation": 174.1, "B3LYP-D4 nuclear motion, with spin and symmetry": 19.5, "total with no outer waters": 1.7, "ωB97M-V change to the model with outer waters": 5.7, "total with 12 outer waters": 7.4}, "species": [{"species": "[Zn(NO₃)₂(H₂O)₄]", "spin": "singlet", "coordination_number": 6, "shape": "octahedral", "opposite_each_other": ["H₂O and H₂O", "H₂O and O of NO₃", "H₂O and O of NO₃"], "bonds_to_the_centre": [{"donor": "O of NO₃", "B3LYP-D4_lengths_Å": [2.157, 2.159], "ωB97M-V_bond_orders": [0.11, 0.11]}, {"donor": "H₂O", "B3LYP-D4_lengths_Å": [2.102, 2.104, 2.123, 2.124], "ωB97M-V_bond_orders": [0.12, 0.12, 0.11, 0.11]}], "ωB97M-V_charges_e": {"Zn": 1.57, "NO₃, on average": -0.86, "H₂O, on average": 0.04}, "most_positive_proton": {"on": "O", "ωB97M-V_charge_e": 0.435, "B3LYP-D4_bond_length_Å": 0.971}, "ωB97M-V_levels_eV": {"highest filled": -10.386, "lowest empty": 0.51}, "ωB97M-V_dipole_D": 15.98, "ωB97M-V_SMD_solvation_energy_kJ_per_mol": -190.9, "B3LYP-D4_zero_point_energy_kJ_per_mol": 342.0, "symmetry_number": 2, "searched": {"relaxations by the learned potential": 792, "constitutions ranked by DFT": 47, "forms that DFT began to relax": 13}, "other_forms": [{"form": "[Zn(NO₃)₂(H₂O)₃]", "spin": "singlet", "shape": "octahedral", "donors": {"O of NO₃": 3, "H₂O": 3}, "free_energy_above_it_with_no_outer_waters_kJ_per_mol": {"ωB97M-V": -0.5, "PBE0-D3(BJ)": 0.5, "r²SCAN-D4": 2.4, "LC-ωPBE-D3(BJ)": -3.4}}, {"form": "[Zn(NO₃)₂(H₂O)₂]", "spin": "singlet", "shape": "octahedral", "donors": {"O of NO₃": 4, "H₂O": 2}, "free_energy_above_it_with_no_outer_waters_kJ_per_mol": {"ωB97M-V": -2.3, "PBE0-D3(BJ)": -1.3, "r²SCAN-D4": 3.6, "LC-ωPBE-D3(BJ)": -8.9}}], "forms_compared_with_outer_waters": {"about": "Each is from its own search, and as DFT left it. Their free energies are by ωB97M-V and the learned potential's vibrations, and are unsure by about 10 kJ/mol. ", "forms": [{"form": "[Zn(NO₃)₂(H₂O)₄]", "spin": "singlet", "shape": "octahedral", "donors": {"O of NO₃": 2, "H₂O": 4}, "free_energy_kJ_per_mol": 0}, {"form": "[Zn(NO₃)₂(H₂O)₂]", "spin": "singlet", "shape": "tetrahedral", "donors": {"O of NO₃": 2, "H₂O": 2}, "free_energy_kJ_per_mol": 31}]}, "its_clusters_with_outer_waters": [{"hydrogen_bonds_given_to_the_outer_waters": 6, "hydrogen_bonds_taken_from_them": 8, "ωB97M-V_charge_on_them_e": 0.13, "B3LYP-D4_bonds_to_the_centre_Å": {"O of NO₃": [2.206, 2.24], "H₂O": [2.048, 2.074, 2.119, 2.138]}, "ωB97M-V_chemical_potential_less_that_with_no_outer_waters_kJ_per_mol": -21.5}]}, {"species": "NO₃⁻", "spin": "singlet", "ωB97M-V_most_negative_donor's_charge_e": -0.6, "ωB97M-V_levels_eV": {"highest filled": -9.76, "lowest empty": 1.329}, "ωB97M-V_dipole_D": 0.0, "ωB97M-V_SMD_solvation_energy_kJ_per_mol": -255.6, "B3LYP-D4_zero_point_energy_kJ_per_mol": 36.6, "symmetry_number": 6, "searched": {"relaxations by the learned potential": 132, "constitutions ranked by DFT": 1, "forms that DFT began to relax": 1}, "its_clusters_with_outer_waters": [{"hydrogen_bonds_given_to_the_outer_waters": 0, "hydrogen_bonds_taken_from_them": 5, "ωB97M-V_charge_on_them_e": -0.22, "ωB97M-V_chemical_potential_less_that_with_no_outer_waters_kJ_per_mol": 8.0}, {"hydrogen_bonds_given_to_the_outer_waters": 0, "hydrogen_bonds_taken_from_them": 5, "ωB97M-V_charge_on_them_e": -0.22, "ωB97M-V_chemical_potential_less_that_with_no_outer_waters_kJ_per_mol": 6.3}, {"hydrogen_bonds_given_to_the_outer_waters": 0, "hydrogen_bonds_taken_from_them": 6, "ωB97M-V_charge_on_them_e": -0.24, "ωB97M-V_chemical_potential_less_that_with_no_outer_waters_kJ_per_mol": 8.5}]}, {"species": "[Zn(NO₃)₃(H₂O)₃]⁻", "spin": "singlet", "coordination_number": 6, "shape": "octahedral", "opposite_each_other": ["H₂O and H₂O", "H₂O and O of NO₃", "O of NO₃ and O of NO₃"], "bonds_to_the_centre": [{"donor": "O of NO₃", "B3LYP-D4_lengths_Å": [2.155, 2.159, 2.162], "ωB97M-V_bond_orders": [0.1, 0.1, 0.1]}, {"donor": "H₂O", "B3LYP-D4_lengths_Å": [2.092, 2.1, 2.111], "ωB97M-V_bond_orders": [0.12, 0.12, 0.12]}], "ωB97M-V_charges_e": {"Zn": 1.56, "NO₃, on average": -0.86, "H₂O, on average": 0.01}, "most_positive_proton": {"on": "O", "ωB97M-V_charge_e": 0.431, "B3LYP-D4_bond_length_Å": 0.971}, "ωB97M-V_levels_eV": {"highest filled": -10.305, "lowest empty": 0.597}, "ωB97M-V_dipole_D": 11.33, "ωB97M-V_SMD_solvation_energy_kJ_per_mol": -241.6, "B3LYP-D4_zero_point_energy_kJ_per_mol": 321.9, "symmetry_number": 2, "searched": {"relaxations by the learned potential": 308, "constitutions ranked by DFT": 24, "forms that DFT began to relax": 9}, "other_forms": [{"form": "[Zn(NO₃)₃(H₂O)₂]⁻", "spin": "singlet", "shape": "octahedral", "donors": {"O of NO₃": 4, "H₂O": 2}, "free_energy_above_it_with_no_outer_waters_kJ_per_mol": {"ωB97M-V": -2.6, "PBE0-D3(BJ)": -2.0, "r²SCAN-D4": 0.0, "LC-ωPBE-D3(BJ)": -5.8}}, {"form": "[Zn(NO₃)₃(H₂O)]⁻", "spin": "singlet", "shape": "octahedral", "donors": {"O of NO₃": 5, "H₂O": 1}, "free_energy_above_it_with_no_outer_waters_kJ_per_mol": {"ωB97M-V": -7.4, "PBE0-D3(BJ)": -6.0, "r²SCAN-D4": -1.5, "LC-ωPBE-D3(BJ)": -14.0}}], "B3LYP-D4_harmonic_wavenumbers_cm⁻¹": "11 20 34 39 41 42 72 87 98 110 119 123 135 139 149 184 187 193 208 228 230 286 330 340 359 363 415 555 582 621 719 723 727 751 755 757 776 819 824 825 830 844 1106 1108 1112 1326 1334 1344 1446 1448 1450 1586 1587 1598 3416 3426 3498 3790 3793 3794", "B3LYP-D4_atoms_Å": "Zn 0.000 0.000 0.000; O 0.663 -2.027 -0.341; N 1.427 -2.771 0.347; O 1.513 -3.969 0.058; O 2.081 -2.291 1.298; O 1.316 0.680 -1.565; N 1.273 0.464 -2.816; O 0.292 -0.126 -3.318; O 2.213 0.845 -3.521; O -1.236 -0.788 1.588; N -1.517 -0.223 2.691; O -1.969 -0.905 3.616; O -1.337 1.007 2.823; O -1.515 -0.505 -1.351; O -0.751 1.947 0.317; O 1.602 0.357 1.310; H 1.927 -0.558 1.494; H -1.002 1.906 1.268; H -1.056 -0.405 -2.220; H -0.079 2.643 0.244; H -2.246 0.134 -1.357; H 1.324 0.725 2.164", "forms_compared_with_outer_waters": {"about": "Each is from its own search, and as DFT left it. Their free energies are by ωB97M-V and the learned potential's vibrations, and are unsure by about 10 kJ/mol. ", "forms": [{"form": "[Zn(NO₃)₃(H₂O)₃]⁻", "spin": "singlet", "shape": "octahedral", "donors": {"O of NO₃": 3, "H₂O": 3}, "free_energy_kJ_per_mol": 0}, {"form": "[Zn(NO₃)₃(H₂O)]⁻", "spin": "singlet", "shape": "tetrahedral", "donors": {"O of NO₃": 3, "H₂O": 1}, "free_energy_kJ_per_mol": 31}]}, "its_clusters_with_outer_waters": [{"hydrogen_bonds_given_to_the_outer_waters": 3, "hydrogen_bonds_taken_from_them": 10, "ωB97M-V_charge_on_them_e": -0.1, "B3LYP-D4_bonds_to_the_centre_Å": {"O of NO₃": [2.175, 2.195, 2.211], "H₂O": [2.07, 2.075, 2.077]}, "ωB97M-V_chemical_potential_less_that_with_no_outer_waters_kJ_per_mol": -17.3}], "the_first_cluster's_B3LYP-D4_atoms_Å": "Zn 0.000 0.000 0.000; O 0.532 -2.044 0.654; N 0.660 -2.470 1.834; O 0.407 -3.655 2.087; O 1.050 -1.698 2.742; O 1.758 0.019 -1.281; N 1.797 0.384 -2.491; O 0.771 0.277 -3.204; O 2.849 0.835 -2.955; O -1.659 -0.286 1.408; N -2.341 0.591 2.021; O -2.962 0.258 3.039; O -2.379 1.763 1.600; O -1.012 -0.961 -1.529; O -0.669 1.886 -0.560; O 1.210 0.729 1.521; H 1.309 -0.033 2.134; H -1.297 2.120 0.156; H -0.673 -0.520 -2.337; H 0.053 2.591 -0.577; H -2.012 -0.895 -1.516; H 0.792 1.476 2.050; O -1.567 -4.656 0.233; H -1.217 -4.365 -0.643; H -0.848 -4.432 0.857; O -2.254 2.245 -2.885; H -1.587 2.379 -3.588; H -1.717 2.087 -2.081; O -0.931 -0.975 4.725; H -1.709 -0.760 4.177; H -0.265 -1.296 4.088; O -3.274 -2.595 0.900; H -2.696 -3.358 0.649; H -2.656 -1.932 1.263; O -3.640 -0.983 -1.266; H -4.107 -1.422 -1.993; H -3.627 -1.640 -0.522; O 3.336 2.128 0.419; H 3.603 1.639 -0.375; H 2.677 1.537 0.849; O -0.166 1.590 5.365; H -0.398 0.644 5.185; H 0.662 1.558 5.867; O -0.052 2.490 -4.680; H -0.073 2.448 -5.648; H 0.302 1.626 -4.382; O -0.528 -3.643 -2.116; H -0.675 -2.687 -1.927; H -1.040 -3.821 -2.919; O 2.010 3.786 -3.329; H 2.633 3.040 -3.311; H 1.262 3.444 -3.870; O 0.144 2.712 2.899; H 0.025 2.344 3.813; H -0.757 2.786 2.541; O 1.260 3.665 -0.664; H 1.493 3.758 -1.620; H 2.036 3.204 -0.268"}], "run_times": ["a search by a learned potential (OrbMol-v2, with a cheap continuum), with single points by B3LYP-D4 in C-PCM water in PySCF (21 atoms): 351 s on 16 vCPUs (AMD EPYC).", "relaxation of the likeliest forms by B3LYP-D4 in C-PCM water, in PySCF, 3 runs (18 to 21 atoms): 251 to 1,043 s each on 8 vCPUs (AMD EPYC, Intel Xeon).", "a search by a learned potential (OrbMol-v2, with a cheap continuum), with single points and forces by B3LYP-D4 in C-PCM water in PySCF, 3 runs (21 to 22 atoms): 427 to 980 s each on 16 vCPUs (AMD EPYC).", "a search by a learned potential (OrbMol-v2, with a cheap continuum), with single points by B3LYP-D4 in C-PCM water in PySCF, 2 runs (3 to 4 atoms): 18 to 36 s each on 8 vCPUs (AMD EPYC).", "relaxation of the likeliest forms by B3LYP-D4 in C-PCM water, in PySCF, 2 runs (3 to 4 atoms): 17 to 21 s each on 4 vCPUs (AMD EPYC).", "vibrations by B3LYP-D4 in C-PCM water, in PySCF, 2 runs (3 to 4 atoms): 5 to 14 s each on 4 vCPUs (AMD EPYC, Intel Xeon).", "def2-TZVPD single points in PySCF, in four functionals in SMD water, and in ωB97M-V also in C-PCM and a vacuum, 9 runs (3 to 21 atoms): 11 to 1,254 s each on 4 vCPUs (AMD EPYC, Intel Xeon).", "vibrations by B3LYP-D4 in C-PCM water, in PySCF, 6 runs (15 to 22 atoms): 238 to 902 s each on 16 vCPUs (AMD EPYC, Intel Xeon).", "a search of outer waters by a learned potential (OrbMol-v2, with a cheap continuum), 7 runs (40 to 58 atoms): 620 to 1,766 s each on 32 vCPUs (AMD EPYC).", "relaxation with outer waters by B3LYP-D4 in C-PCM water, in PySCF, 6 runs (40 to 57 atoms): 320 to 1,364 s each on 16 vCPUs (AMD EPYC, Intel Xeon).", "def2-TZVPD single points in PySCF, in three functionals in SMD water, 4 runs (51 to 58 atoms): 845 to 1,352 s each on 32 vCPUs (AMD EPYC).", "vibrations with outer waters by B3LYP-D4 in C-PCM water, in PySCF, 10 runs (40 to 58 atoms): 1,091 to 3,749 s each on 32 vCPUs (AMD EPYC, Intel Xeon).", "def2-TZVPD single points in PySCF, in three functionals in SMD water, 3 runs (40 atoms): 1,095 to 1,129 s each on 8 vCPUs (Intel Xeon).", "relaxation of the likeliest forms by B3LYP-D4 in C-PCM water, in PySCF (22 atoms): 709 s on 16 vCPUs (AMD EPYC).", "def2-TZVPD single points in PySCF, in four functionals in SMD water, and in ωB97M-V also in C-PCM and a vacuum, 3 runs (19 to 22 atoms): 476 to 728 s each on 8 vCPUs (AMD EPYC).", "relaxation with outer waters by B3LYP-D4 in C-PCM water, in PySCF (58 atoms): 1,263 s on 32 vCPUs (AMD EPYC)."]}